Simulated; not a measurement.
{"formula": "Li4Co2OF7", "space_group": "Pc", "property": "relaxed structure and formation energy", "method": {"name": "r²SCAN+U (U = 2.3 eV on Co)", "program": "dft", "known_error": "On oxides and halides with a U in our tests, it missed measured formation enthalpies by 0.03 eV per atom and volumes by 1% on average. Its competing phases and elements may have used any of our builds. Put on one zero, their energies agreed within 0.13 meV per atom in nine of ten, but about one magnetic run in fifty ended in another state."}, "notes": ["A learned potential took the relaxation's first steps, and DFT finished it. No distortion of lower symmetry was looked for, except any that an order of spins or orbitals brings, so the crystal may be unstable against one.", "The hull is built from a list of measured and predicted phases of these elements, in the same method. Most of those were relaxed by a learned potential and then loosely by DFT, which in a few left the potential's cell as it was.", "The energies of the metals with a U, and of O₂, F₂ and Cl₂, each have a shift that is fitted to measured formation enthalpies.", "In our tests on fluorides of Cr and Co, the method favoured the metal's higher valence by about 0.2 eV per metal atom, which bears on the energy above the hull.", "A label such as Li1 counts that element's sites, in the structure's order.", "The formation energy is relative to bcc Li, Co's fitted energy, O₂'s fitted energy and F₂'s fitted energy.", "In our tests on five chlorides and bromides, the gap in r²SCAN with a U was up to 1.5 eV too narrow. We have tested no fluoride, whose gap may be several eV too narrow.", "r²SCAN+U can choose the wrong magnetic order, or give one to a crystal that really has none."], "caution": "Some of these results are doubtful; see the notes after them.", "values": {"formation_energy_eV_per_atom": -2.624, "energy_above_hull_meV_per_atom": 63, "band_gap_eV": 1.63, "gap_is_direct": false, "least_direct_gap_eV": 2.05, "density_g_per_cm3": 3.41, "volume_Å3_per_atom": 10.24, "magnetic_order": "ferrimagnetic", "kind_of_order_is_decided_in_this_method": false, "net_moment_μB_per_formula_unit": 1.0, "dimensions_of_bonding": 3, "is_polar": true, "nearest_neighbours_Å": {"Co–O": 1.74, "Li–F": 1.89}, "neighbours": {"Li1": "4 F (2 at 1.91, 1 at 1.92 and 1 at 1.95 Å) [LiF₄ tetrahedron, angles 106 to 113°]", "Li2": "6 F at 1.99 to 2.08 Å [LiF₆ octahedron, angles 85 to 96°]", "Li3": "3 F (2 at 1.89 and 1 at 1.90 Å) and 1 O at 1.94 Å [LiF₃O tetrahedron]", "Li4": "5 F at 1.98 to 2.07 Å and 1 O at 2.07 Å [LiF₅O octahedron, angles 82 to 98°]", "Co1": "1 O at 1.96 Å and 5 F at 2.01 to 2.13 Å [CoOF₅ octahedron, angles 80 to 100°]", "Co2": "1 O at 1.74 Å and 5 F (2 at 1.99, 1 at 2.02 and 2 at 2.06 Å) [CoOF₅ octahedron, uneven bonds, angles 82 to 100°]", "O": "2 Co at 1.74 and 1.96 Å and 2 Li at 1.94 and 2.07 Å", "F1, F4 and F7": "2 Li at 1.89 to 2.08 Å and 2 Co at 2.02 to 2.13 Å", "F2, F3 and F6": "3 Li at 1.89 to 2.05 Å and 1 Co at 1.99 to 2.01 Å", "F5": "3 Li (1 at 1.91, 1 at 1.98 and 1 at 2.01 Å) and 1 Co at 1.99 Å"}, "shortest_distances_of_other_pairs_Å": {"Li–Co": 2.81, "Co–Co": 2.84, "Li–Li": 2.87}, "lowest_mixture_of_other_formulas": [{"formula": "LiF", "space_group": "Fm-3m", "share_of_atoms": 0.571, "formation_energy_eV_per_atom": -3.182, "structure_is_from": "the Materials Project"}, {"formula": "CoF2", "space_group": "P4_2/mnm", "share_of_atoms": 0.321, "formation_energy_eV_per_atom": -2.363, "structure_is_from": "the Materials Project"}, {"formula": "Co3O4", "space_group": "Fd-3m", "share_of_atoms": 0.083, "formation_energy_eV_per_atom": -1.309, "structure_is_from": "the Materials Project"}, {"formula": "O2", "share_of_atoms": 0.024}], "energy_above_that_mixture_meV_per_atom": 63}, "structure": {"cell": {"a": 5.784, "b": 5.969, "c": 10.075, "beta": 124.49}, "sites": [["Li", "2a", 0, 0.247, 0], ["Li", "2a", 0.1232, 0.2508, 0.3897], ["Li", "2a", 0.25, 0.2508, 0.7682], ["Li", "2a", 0.6215, 0.249, 0.3838], ["Co", "2a", 0.633, 0.4964, 0.6339], ["Co", "2a", 0.6491, 0.0201, 0.6355], ["O", "2a", 0.8433, 0.24, 0.6327], ["F", "2a", 0.3717, 0.2421, 0.6296], ["F", "2a", 0.3751, 0.4827, 0.393], ["F", "2a", 0.3794, 0.0108, 0.3969], ["F", "2a", 0.4085, 0.2337, 0.1359], ["F", "2a", 0.8569, 0.0181, 0.3726], ["F", "2a", 0.8592, 0.4845, 0.3751], ["F", "2a", 0.8731, 0.2434, 0.1396]], "relaxed_in": "r²SCAN+U (U = 2.3 eV on Co)", "before_relaxation": {"source": "a calculated one from the Materials Project", "space_group": "Pc", "cell": {"a": 5.901, "b": 6.027, "c": 10.3, "beta": 124.41}, "sites": [["Li", "2a", 0, 0.2477, 0], ["Li", "2a", 0.1229, 0.2507, 0.3872], ["Li", "2a", 0.2507, 0.2506, 0.7687], ["Li", "2a", 0.6228, 0.2489, 0.383], ["Co", "2a", 0.6321, 0.4942, 0.6333], ["Co", "2a", 0.6471, 0.0198, 0.6348], ["O", "2a", 0.8396, 0.2385, 0.633], ["F", "2a", 0.3694, 0.2422, 0.6276], ["F", "2a", 0.3811, 0.4826, 0.3952], ["F", "2a", 0.3825, 0.0102, 0.3991], ["F", "2a", 0.4095, 0.2366, 0.1356], ["F", "2a", 0.8535, 0.0159, 0.3693], ["F", "2a", 0.859, 0.4853, 0.372], ["F", "2a", 0.8721, 0.2444, 0.1399]]}}, "notes_on_the_results": {"notes": ["Through its 0 to 1 O and 3 to 6 F, each Li shares edges with 0 to 2 Li and 0 to 4 Co, and corners with 6 Li (Li–F/O–Li 120 to 127°) and 0 to 6 Co. Through its 1 O and 5 F, each Co shares edges with 4 Li and 2 Co, and corners with 6 Li.", "Another structure of this formula, one from the Materials Project in space group P1, is level with the crystal, and has nearly the same volume.", "The magnetic order is undecided, since the lowest states are too close to rank with confidence.", "Occupations of the d shells' natural orbitals, out of 1 for each spin, with U = 2.3 eV on Co: Co1, majority 1.00 × 4, 0.97 and minority 1.00 × 2, 0.13, 0.08, 0.04; Co2, majority 1.00 × 4, 0.99 and minority 1.00, 0.33, 0.28, 0.20, 0.13.", "The electrons with a U may settle in several states, and this is the lowest that a search found in this cell.", "The band gap runs from the top of the valence bands at Γ in the majority spin to the bottom of the conduction bands at the zone-boundary point k = (0, 0.5, 0) in the other. The least direct gap within one spin lies at a point near k = (0.06, 0.5, −0.4). Here k is in the reciprocal axes of the conventional cell."]}, "run_times": {"relaxation_and_ground_state": ["The learned potential PET-OMat, first guess at the structure, which DFT may not use (28 atoms): 11 s on 4 vCPUs (AMD EPYC).", "r²SCAN+U single point, 25 runs (spin-polarised): from 11 s (28 atoms, 36 k-points, light settings) to 2.9 min (28 atoms, 150 k-points) on 16 vCPUs (Intel Xeon), summing to 15 min.", "r²SCAN+U single point, 3 runs (28 atoms, light settings): from 14 s (36 k-points) to 40 s (24 k-points, spin-polarised) on 4 vCPUs (Intel Xeon), summing to 82 s.", "r²SCAN+U search for the lowest filling of the orbitals, 2 runs (28 atoms, 8 k-points, spin-polarised, light settings): 79 s to 6.7 min each on 4 vCPUs (Intel Xeon).", "r²SCAN+U relaxation, 5 runs: from 22 s (28 atoms, 36 k-points, 8 steps) to 82 s (56 atoms, 16 k-points, spin-polarised, 7 steps) on 16 vCPUs (Intel Xeon), summing to 4.4 min.", "r²SCAN+U single point with band energies, 2 runs (28 atoms, 150 k-points, spin-polarised): 42 s (bands at 30 k-points) and 1.9 min (bands at 98 k-points) on 16 vCPUs (Intel Xeon).", "Together these used 6.4 vCPU-hours."]}}